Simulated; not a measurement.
{"formula": "C9H8OS", "space_group": "P2_12_12_1", "property": "relaxed structure and formation energy", "method": {"name": "r²SCAN+rVV10", "program": "dft", "known_error": "On molecular and organic crystals with hydrogen in our tests, none with a Hubbard U, it put 14 formation energies 0.1 eV per atom below their measured enthalpies, and made volumes 5% too small, on average. Its competing phases and elements may have used any of our builds. Put on one zero, their energies agreed within 0.13 meV per atom in nine of ten, but about one magnetic run in fifty ended in another state."}, "notes": ["The hull is built from a list of measured and predicted phases of these elements, in the same method. Most of those were relaxed by a learned potential and then loosely by DFT, which in a few left the potential's cell as it was.", "The formation energy leaves out zero-point energy, which matters with so much hydrogen.", "The cohesive energy is relative to free atoms, and not to free molecules.", "An organic compound can lie far above the hull and still keep, since its bonds change only over high barriers.", "The groups are judged by their atoms' distances, and leave out bonds to metals.", "A label such as C1 counts that element's sites, in the structure's order.", "The formation energy is relative to graphite, H₂ molecules, O₂ molecules and orthorhombic S₈.", "Our list of phases has no other structure of this formula, so none was compared.", "In a crystal of molecules, the gap in r²SCAN+rVV10 was typically 35 to 45% narrower than by G₀W₀ in our tests."], "structure": {"cell": {"a": 5.624, "b": 10.84, "c": 13.028}, "sites": [["C", "4a", 0.0468, 0.2466, 0.0955], ["C", "4a", 0.0658, 0.1214, 0.0769], ["C", "4a", 0.1127, 0.5426, 0.3887], ["C", "4a", 0.1496, 0.793, 0.3502], ["C", "4a", 0.1737, 0.2881, 0.8151], ["C", "4a", 0.1679, 0.9218, 0.3326], ["C", "4a", 0.1717, 0.376, 0.5393], ["C", "4a", 0.1928, 0.4137, 0.8342], ["C", "4a", 0.1792, 0.0322, 0.3209], ["H", "4a", 0.0239, 0.2515, 0.7724], ["H", "4a", 0.0604, 0.4782, 0.806], ["H", "4a", 0.0652, 0.4405, 0.5841], ["H", "4a", 0.1843, 0.3092, 0.0693], ["H", "4a", 0.1408, 0.5983, 0.0411], ["H", "4a", 0.2195, 0.0849, 0.0368], ["H", "4a", 0.1431, 0.2824, 0.5674], ["H", "4a", 0.1908, 0.1307, 0.3129], ["O", "4a", 0.2358, 0.6844, 0.8472], ["S", "4a", 0.0747, 0.3804, 0.4077]], "relaxed_in": "r²SCAN+rVV10", "before_relaxation": {"source": "a measured one from the Crystallography Open Database", "space_group": "P2_12_12_1", "cell": {"a": 5.937, "b": 10.902, "c": 13.291}, "sites": [["C", "4a", 0.0225, 0.2464, 0.0972], ["C", "4a", 0.0398, 0.1216, 0.0792], ["C", "4a", 0.1293, 0.5441, 0.3874], ["C", "4a", 0.1613, 0.7932, 0.3505], ["C", "4a", 0.1718, 0.2864, 0.8164], ["C", "4a", 0.1787, 0.9235, 0.334], ["C", "4a", 0.1885, 0.3803, 0.5355], ["C", "4a", 0.1887, 0.4113, 0.8346], ["C", "4a", 0.191, 0.0306, 0.3229], ["H", "4a", 0.0487, 0.2557, 0.7812], ["H", "4a", 0.0779, 0.4646, 0.8113], ["H", "4a", 0.0965, 0.4353, 0.5743], ["H", "4a", 0.1344, 0.2992, 0.0741], ["H", "4a", 0.1571, 0.5941, 0.0394], ["H", "4a", 0.1636, 0.0901, 0.0449], ["H", "4a", 0.1744, 0.2987, 0.5619], ["H", "4a", 0.2006, 0.1151, 0.3141], ["O", "4a", 0.2248, 0.6811, 0.8491], ["S", "4a", 0.0984, 0.3824, 0.4075]]}}, "values": {"formation_energy_eV_per_atom": 0.039, "energy_above_hull_meV_per_atom": 310, "cohesive_energy_eV_per_atom": 4.91, "band_gap_eV": 3.32, "gap_is_direct": true, "least_direct_gap_eV": 3.32, "density_g_per_cm3": 1.37, "volume_Å3_per_atom": 10.45, "magnetic_order": "none", "covalent_groups_of_non_metals_per_formula_unit": {"C9H8OS": 1}, "dimensions_of_bonding": 0, "is_polar": false, "nearest_neighbours_Å": {"C–H": 1.07, "C–C": 1.21, "O–S": 1.5}, "neighbours": {"C1, C2, C5 and C8": "1 H at 1.08 to 1.09 Å and 2 C at 1.38 to 1.41 Å (C–C–C 119 to 120°)", "C3": "2 C at 1.39 Å (122° apart) and 1 S at 1.79 Å", "C4": "3 C (1 at 1.40, 1 at 1.41 and 1 at 1.42 Å)", "C6": "2 C at 1.21 and 1.42 Å (178° apart)", "C7": "3 H at 1.09 Å and 1 S at 1.80 Å", "C9": "1 H at 1.07 Å and 1 C at 1.21 Å", "H1, H2, H3, H4, H5, H6, H7 and H8": "1 C at 1.07 to 1.09 Å", "O": "1 S at 1.50 Å", "S": "1 O at 1.50 Å and 2 C at 1.79 and 1.80 Å"}, "lowest_mixture_of_other_formulas": [{"formula": "CH4", "space_group": "I-43m", "share_of_atoms": 0.395, "formation_energy_eV_per_atom": -0.258, "structure_is_from": "the Materials Project"}, {"formula": "C", "share_of_atoms": 0.395}, {"formula": "H2O", "space_group": "R-3", "share_of_atoms": 0.158, "formation_energy_eV_per_atom": -1.067, "structure_is_from": "the Materials Project"}, {"formula": "S", "share_of_atoms": 0.053}], "energy_above_that_mixture_meV_per_atom": 310}, "measured": ["Measured at an unlisted temperature: a = 5.937 Å, b = 10.902 Å and c = 13.291 Å (Lehane et al., CrystEngComm, 2007; COD 7203057). The relaxed volume is 7.7% smaller. In the measured cell, the relaxed fractional coordinates put every atom but H within 0.16 Å of its measured place, and every H within 0.36 Å. A measured place of H is often rough, above all where it was found with X-rays, which hardly see H and put it too near the atom that it is bonded to."], "notes_on_the_results": {"notes": ["DFT reaches this structure both by itself and after a learned potential has taken the relaxation's first steps. No distortion of lower symmetry was looked for, except any that an order of spins or orbitals brings, so the crystal may be unstable against one.", "Its volume ends 8% smaller than in the measured structure from which it began. The calculation leaves out thermal and zero-point expansion.", "The strongest bonds, judged by their lengths, form separate C₉H₈OS groups, and the shortest contact between those is H–O at 2.09 Å. Between atoms other than H it is C–O at 3.13 Å.", "No moments survive from a start with parallel spins.", "The band gap is direct, at a point near k = (0.39, 0, 0). The valence bands are as high at a point near k = (0.28, 0, 0), to within 0.01 eV. Here k is in the reciprocal axes of the conventional cell."]}, "run_times": {"relaxation_and_ground_state": ["The learned potential PET-MAD, first guess at the structure, which DFT may not use (76 atoms): 24 s on 4 vCPUs (Intel Xeon).", "r²SCAN+rVV10 single point, 2 runs (76 atoms, 12 k-points, spin-polarised): 26 to 39 s each on 16 vCPUs.", "r²SCAN+rVV10 relaxation, 5 runs (76 atoms): from 20 s (8 k-points, 6 steps) to 97 s (12 k-points, 17 steps) on 16 vCPUs (Intel Xeon), summing to 4.1 min.", "r²SCAN+rVV10 single point with band energies, 3 runs (76 atoms, 16 k-points): from 31 s (bands at 7 k-points) to 54 s (bands at 38 k-points) on 16 vCPUs (Intel Xeon), summing to 2.0 min.", "Together these used 1.9 vCPU-hours."]}}